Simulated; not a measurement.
{"formula": "NH4HS2O7", "space_group": "P2_1/c", "property": "spin–orbit splittings at the band edges", "method": {"name": "r²SCAN with spin–orbit coupling", "program": "dft", "known_error": "In our tests on 11 semiconductors with no atom heavier than tellurium, r²SCAN's split-off energies were typically 5% under the measured ones (in Carrier and Wei, arXiv:cond-mat/0403409), while its gaps are usually too narrow, and its spin splittings have had only one test against measurement (Sakano et al., arXiv:1205.3005)."}, "notes": ["The bands, and so the gap, were made self-consistent with spin–orbit coupling, with no atom moved.", "The crystal has an inversion, which with time reversal keeps every level twofold, so no band's spins are split.", "Coordinates of k are in the reciprocal axes of the conventional cell.", "The remaining notes are on the crystal's structure and ground state.", "In a crystal of molecules, the gap in r²SCAN+rVV10 was typically 35 to 45% narrower than by G₀W₀ in our tests."], "values": {"r²SCAN_gap_without_the_coupling_eV": 6.33, "r²SCAN_gap_with_the_coupling_eV": 6.33, "valence_top_at": "near k = (0.17, 0, 0.17)", "conduction_bottom_at": "Γ", "valence_spin_splitting_meV": 0, "valence_spin_splitting_coefficient_α_eV_Å": 0, "conduction_spin_splitting_meV": 0, "conduction_spin_splitting_coefficient_α_eV_Å": 0}, "structure": {"cell": {"a": 7.222, "b": 10.592, "c": 8.425, "beta": 106.75}, "sites": [["N", "4e", 0.1677, 0.2064, 0.0354], ["H", "4e", 0.086, 0.2569, 0.6056], ["H", "4e", 0.0855, 0.1477, 0.9463], ["H", "4e", 0.2145, 0.2207, 0.4769], ["H", "4e", 0.2832, 0.1592, 0.1103], ["H", "4e", 0.3909, 0.5472, 0.2135], ["S", "4e", 0.1826, 0.5581, 0.8895], ["S", "4e", 0.4137, 0.6041, 0.6702], ["O", "4e", 0.0176, 0.6268, 0.7896], ["O", "4e", 0.1939, 0.0726, 0.3471], ["O", "4e", 0.2263, 0.5866, 0.0647], ["O", "4e", 0.2356, 0.6018, 0.5413], ["O", "4e", 0.3753, 0.6263, 0.8465], ["O", "4e", 0.4397, 0.194, 0.8301], ["O", "4e", 0.4946, 0.032, 0.1839]], "relaxed_in": "r²SCAN+rVV10", "starting_structure": "a calculated one from the Materials Project"}, "ground_state": {"method": "r²SCAN+rVV10", "program": "dft", "energy_above_hull_meV_per_atom": 4, "magnetic_order": "none"}, "notes_on_the_results": {"notes": ["Without the coupling, neither edge is a threefold level that lies clear of the other bands, so no split-off energy is given."]}, "run_times": {"this_property": ["r²SCAN single point, 2 runs (60 atoms): 5 s (20 k-points) and 21 s (60 k-points) on 16 vCPUs.", "r²SCAN single point with band energies, 2 runs (60 atoms, 20 k-points): 8 s (bands at 15 k-points) and 17 s (bands at 68 k-points) on 16 vCPUs (AMD EPYC).", "r²SCAN+SOC single point with band energies (60 atoms, 20 k-points, with a search for the band edges over many further k-points): 26 s on 16 vCPUs (AMD EPYC).", "Together these used 21 vCPU-minutes."]}}